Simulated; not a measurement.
{"formula": "CaCo6P4", "space_group": "P-6m2", "property": "magnetic ground state among collinear orders", "method": {"name": "r²SCAN", "program": "dft", "known_error": "On metals of V to Ni other than oxides and halides in our tests, it told rightly whether a magnet has a net moment or is an antiferromagnet in 82 of 96, made strong magnets' net moments 14% too large on average, and gave moments to 13 of 22 that have no magnetic order. Its competing phases and elements may have used any of our builds. Put on one zero, their energies agreed within 0.13 meV per atom in nine of ten, but about one magnetic run in fifty ended in another state."}, "notes": ["The moments are spins alone, and a site's is that within a sphere whose radius is about 0.4 of its atom's shortest bond.", "A label such as Co1 counts that element's sites, in the structure's order.", "r²SCAN puts the magnetic metals Cr, Fe and Co too low in energy beside many of their compounds, so one that has been made can seem unstable, most of all where that element is among its competing phases.", "Plain r²SCAN's moments in the antiferromagnetic metals that we tested were about right where the measured ones are large, but 1 to 2 μB too high where those are about 2 μB or less. Plain r²SCAN also gives moments, small or large, to many metals that have no magnetic order."], "caution": "Some of these results are doubtful; see the notes after them.", "structure": {"cell": {"a": 6.513, "c": 3.479}, "sites": [["Ca", "1a", 0, 0, 0], ["Co", "3j", 0.5347, 0.4653, 0], ["Co", "3k", 0.2042, 0.7958, 0.5], ["P", "1c", "1/3", "2/3", 0], ["P", "3k", 0.8112, 0.1888, 0.5]], "relaxed_in": "r²SCAN", "starting_structure": "a calculated one from the Open Quantum Materials Database"}, "values": {"magnetic_order": "antiferromagnetic", "kind_of_order_is_decided_in_this_method": false, "net_moment_μB_per_formula_unit": 0.0, "site_moments_μB": {"Co1": [0.56, -0.56], "Co2": [0.64, -0.64, 0.52, -0.52]}, "list_of_orders": [{"order": "the ground state's order (spins opposed in none of the Co2–Co2 pairs at 2.52 Å, 2/3 of the Co1–Co1 pairs at 2.57 Å, none of the Co1–Co2 pairs at 2.65 Å and none of the Co1–Co1 pairs at 3.48 Å)", "energy_meV_per_magnetic_atom": -0.6}, {"order": "parallel spins", "energy_meV_per_magnetic_atom": 0}, {"order": "spins opposed in none of the Co1–Co1 pairs at 2.57 Å and all at 3.48 Å (0.6 μB on only half of the Co)", "energy_meV_per_magnetic_atom": 4.7}]}, "ground_state": {"method": "r²SCAN", "program": "dft", "energy_above_hull_meV_per_atom": 35}, "notes_on_the_results": {"notes": ["By their coarse meshes of k-points, the list's energies can be several meV off.", "The magnetic order is undecided, since the lowest states are too close to rank with confidence. One of them has a net moment of 2.4 μB per formula unit, and the values are for another. Spins are parallel out to 2.52 Å, and opposed in 2/3 of the Co1–Co1 pairs at 2.58 Å and in none of the Co1–Co2 pairs at 2.65 Å. The spins form (100) layers 1.5 to 2.1 Å apart, three up and three down.", "This is the lowest state found from 16 collinear starts. The list's distances and energies, per Co, are from rougher runs with fewer k-points, on the structure relaxed from parallel spins. With the two compared states relaxed and with the full k-points, this state lies 1.4 meV per Co below parallel spins. The list leaves out further states, from +10.4 up."]}}